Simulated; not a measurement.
{"formula": "Ge2SiS4", "space_group": "P2_1/c", "property": "relaxed structure and formation energy", "method": {"name": "r²SCAN+rVV10", "program": "dft", "known_error": "On crystals of molecules or chains in our tests, it missed measured formation enthalpies by 0.07 eV per atom and volumes by 3% on average. Its competing phases and elements may have used any of our builds. Put on one zero, their energies agreed within 0.13 meV per atom in nine of ten, but about one magnetic run in fifty ended in another state."}, "notes": ["A learned potential took the relaxation's first steps, and DFT finished it. No distortion of lower symmetry was looked for, except any that an order of spins or orbitals brings, so the crystal may be unstable against one.", "The hull is built from a list of measured and predicted phases of these elements, in the same method. Most of those were relaxed by a learned potential and then loosely by DFT, which in a few left the potential's cell as it was.", "A label such as Ge1 counts that element's sites, in the structure's order.", "Our list of phases has no other structure of this formula, so none was compared.", "The gap in r²SCAN+rVV10 is typically 20 to 30% too narrow, by our tests."], "structure": {"cell": {"a": 8.015, "b": 8.38, "c": 10.923, "beta": 117.37}, "sites": [["Ge", "4e", 0.0347, 0.1679, 0.2803], ["Ge", "4e", 0.4754, 0.747, 0.9026], ["Si", "4e", 0.1997, 0.7179, 0.5298], ["S", "4e", 0.0659, 0.1902, 0.6043], ["S", "4e", 0.1939, 0.6237, 0.7101], ["S", "4e", 0.2487, 0.5411, 0.4064], ["S", "4e", 0.4319, 0.6296, 0.0857]], "relaxed_in": "r²SCAN+rVV10", "before_relaxation": {"source": "a guess, made by putting other elements into another crystal's structure, and relaxing or resizing it with learned potentials", "space_group": "P2_1/c", "cell": {"a": 8.32, "b": 8.548, "c": 10.983, "beta": 116.24}, "sites": [["Ge", "4e", 0.0258, 0.1663, 0.2727], ["Ge", "4e", 0.4559, 0.7497, 0.8999], ["Si", "4e", 0.1951, 0.7221, 0.531], ["S", "4e", 0.06, 0.1917, 0.6005], ["S", "4e", 0.1908, 0.6271, 0.7109], ["S", "4e", 0.2435, 0.5441, 0.4103], ["S", "4e", 0.4131, 0.6247, 0.0773]]}}, "values": {"formation_energy_eV_per_atom": -0.438, "energy_above_hull_meV_per_atom": 56, "cohesive_energy_eV_per_atom": 4.04, "band_gap_eV": 2.5, "gap_is_direct": false, "least_direct_gap_eV": 2.6, "density_g_per_cm3": 3.07, "volume_Å3_per_atom": 23.27, "magnetic_order": "none", "dimensions_of_bonding": 1, "is_polar": false, "nearest_neighbours_Å": {"Si–S": 2.1, "Ge–S": 2.37}, "neighbours": {"Ge1": "4 S (3 at 2.37 to 2.57 and 1 at 3.01 Å) [GeS₄, all to one side, with angles of 77 to 163°; 3 more S at 3.44 to 3.53 Å]", "Ge2": "3 S (1 at 2.39, 1 at 2.49 and 1 at 2.56 Å) [GeS₃ trigonal pyramid]", "Si": "4 S (2 at 2.10, 1 at 2.14 and 1 at 2.16 Å) [SiS₄ tetrahedron, angles 102 to 117°]", "S1 and S4": "1 Si at 2.10 Å and 1 Ge at 2.37 to 2.39 Å (Si–S–Ge 86 to 88°)", "S2": "1 Si at 2.14 Å and 3 Ge (1 at 2.49, 1 at 2.57 and 1 at 3.01 Å)", "S3": "1 Si at 2.16 Å and 2 Ge at 2.49 and 2.56 Å"}, "shortest_distances_of_other_pairs_Å": {"Ge–Si": 3.05, "Ge–Ge": 3.7}, "lowest_mixture_of_other_formulas": [{"formula": "GeSiS4", "space_group": "I-4", "share_of_atoms": 0.857, "formation_energy_eV_per_atom": -0.577, "structure_is_from": "Alexandria"}, {"formula": "Ge", "share_of_atoms": 0.143}], "energy_above_that_mixture_meV_per_atom": 56}, "notes_on_the_results": {"notes": ["Through its 4 S, Ge1 shares edges with 1 Ge and 1 Si, and corners with 3 Ge (Ge–S–Ge 98 to 116°) and 2 Si. Through its 3 S, Ge2 shares edges with 1 Ge and 1 Si, and corners with 1 Ge (Ge–S–Ge 116°) and 1 Si. Through its 4 S, Si shares edges with 2 Ge, and corners with 3 Ge.", "The strongest bonds, judged by their lengths, form chains, and the shortest contact between those is Ge–S at 3.01 Å.", "The formation energy is relative to diamond Ge, diamond Si and orthorhombic S₈.", "No moments survive from a start with parallel spins.", "The band gap is indirect, from a point near k = (0.53, 0.04, −0.25) to Γ. The least direct gap lies at a point near k = (0.43, 0.28, 0.16). Here k is in the reciprocal axes of the conventional cell."]}, "run_times": {"relaxation_and_ground_state": ["The learned potential PET-MAD, first guess at the structure, which DFT may not use (28 atoms): 19 s on 4 vCPUs (AMD EPYC).", "r²SCAN+rVV10 single point (28 atoms, 16 k-points, spin-polarised): 10 s on 16 vCPUs (AMD EPYC).", "r²SCAN+rVV10 relaxation, 2 runs (28 atoms): 12 s (60 k-points, 2 steps) and 22 s (16 k-points, 10 steps) on 16 vCPUs (AMD EPYC).", "r²SCAN+rVV10 single point with band energies, 3 runs (28 atoms, 16 k-points): from 12 s (bands at 34 k-points) to 18 s (bands at 50 k-points) on 16 vCPUs (AMD EPYC), summing to 44 s.", "Together these used 25 vCPU-minutes."]}}